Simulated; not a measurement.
{"formula": "LaFe2B2", "space_group": "I4/mmm", "property": "electric field gradients and quadrupole couplings", "method": {"name": "r²SCAN", "program": "dft", "known_error": "In our tests on 74 crystals, none a known magnet or with a U, 83 quadrupole couplings lay typically 10% from the measured ones, but small ones can be far off, and in four salts with nearly degenerate d orbitals Fe's Mössbauer splittings were mostly 1.6 to 3 times too large."}, "notes": ["The gradients are for atoms at rest. Vzz is the tensor's principal value of largest size. A coupling is the size of eQVzz/h, for the isotope's tabulated quadrupole moment Q (Stone, IAEA, INDC(NDS)-0833, 2021).", "The gradients are those of the magnetic state, whose order, uneven filling of the orbitals or slight distortion can give a site a gradient or an asymmetry that the structure's symmetry forbids. Where it makes a site's atoms differ, the largest is given. An NQR line leaves out the hyperfine field of that order, which would split it.", "The remaining notes are on the crystal's structure and ground state.", "r²SCAN puts the magnetic metals Cr, Fe and Co too low in energy beside many of their compounds, so one that has been made can seem unstable, most of all where that element is among its competing phases.", "r²SCAN can give a metal moments that are too large, or that the real one lacks, and can choose the wrong order."], "caution": "Some of these results are doubtful; see the notes after them.", "structure": {"cell": {"a": 3.583, "c": 10.656}, "sites": [["La", "2a", 0, 0, 0], ["Fe", "4d", 0, 0.5, 0.25], ["B", "4e", 0, 0, 0.3364]], "relaxed_in": "r²SCAN", "starting_structure": "a calculated one from the Alexandria database"}, "values": {"sites": {"La": {"Vzz_1e21_V_per_m2": -22.4, "asymmetry": 0.0, "isotope": "139La", "quadrupole_coupling_size_MHz": 112, "highest_NQR_line_MHz": 24.0}, "Fe": {"Vzz_1e21_V_per_m2": 3.56, "asymmetry": 0.0}, "B": {"Vzz_1e21_V_per_m2": 0.98, "asymmetry": 0.0, "Vzz_axis": "along c", "isotope": "11B", "quadrupole_coupling_size_MHz": 0.96, "highest_NQR_line_MHz": 0.48}}}, "ground_state": {"method": "r²SCAN", "program": "dft", "energy_above_hull_meV_per_atom": 70, "magnetic_order": "antiferromagnetic"}, "notes_on_the_results": {"notes": ["By Löwdin's projections, B's p orbital along the axis of Vzz holds 0.84 electrons, and the two across it 0.93 each on average. These counts move charge from anions to cations, so they compare only between sites with like neighbours, and to about 0.03 electron. In our tests an imbalance of under 0.2 electron followed the gradient poorly.", "At La and Fe, a coarser mesh of k-points may change the gradient by up to a quarter, or by 0.04 × 10²¹ V/m² where it is small.", "The remaining notes are on the crystal's structure and ground state.", "Learned potentials relaxed some other structures of this formula and put them higher, and DFT didn't calculate them, so one may still be lower."]}, "run_times": {"this_property": ["r²SCAN single point with electric field gradients, 2 runs (10 atoms, spin-polarised): 19 s (1,296 k-points) and 45 s (2,890 k-points) on 16 vCPUs (AMD EPYC).", "r²SCAN single point (10 atoms, 784 k-points, spin-polarised): 27 s on 16 vCPUs (AMD EPYC).", "Together these used 24 vCPU-minutes."]}}